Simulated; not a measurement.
{"formula": "YNbO4", "space_group": "I4_1/a", "property": "point defect", "of": {"defect": "Y on Nb's site"}, "method": {"name": "r²SCAN supercell at one k-point, searched from several starting structures in PBEsol, relaxed in VASP, given its energies by single points in our DFT code, corrected for its size, and set against HSE06's band edges", "program": "VASP 6.6.1 for the supercells' structures, with our DFT code for their energies, our DFT code for the band edges and the permittivity, and pydefect 0.10.1 for the correction", "known_error": "This sort of defect wasn't checked systematically, but donors' levels deeper than 0.1 eV were 0.4 eV from measured ones on average, and anion vacancies' 0.6 eV; formation energies were 0.5 eV off for Schottky and Frenkel pairs, nearly all in halides, and a like calculation of neutral oxygen vacancies was 0.8 eV off. All those tests but the oxygen vacancies' had VASP's energies for the supercells, and not our DFT code's. The cells weren't relaxed again in our DFT code, which would usually change the energies only slightly. A capture's relaxation and emission peak are more sensitive to that."}, "notes": ["Charges from +2 to −2 were calculated, in a supercell of 60 atoms whose images lie 9.9 Å apart. There, at one mean-value k-point, away from Γ, VASP relaxed 13 defect structures with PBEsol, and then, with r²SCAN, the best at each charge that the defect held. A relaxation stops, often at its first step in the second functional, once it is predicted to gain under 4 meV more in the first or 8 meV in the second, and that gain is counted. One that runs out of steps may have up to 50 meV left. The size correction (after Kumagai and Oba) uses a static permittivity of 14 to 21 by axis.", "The remaining notes are on the crystal's structure and ground state.", "A measured crystal that otherwise matches it is reported with a distortion to a lower symmetry, which the calculated one lacks.", "In a wide-gap oxide of Ti, V, Nb, Ta, Mo or W, the gap in r²SCAN is typically 0 to 15% below the measured edge of absorption, by our tests."], "caution": "Some of these results are doubtful; see the notes after them.", "values": {"host_band_gap_eV": 5.46, "stable_charges": null, "transition_levels": [{"charges": "+1/-1", "above_valence_band_eV": null, "below_conduction_band_eV": null}, {"charges": "-1/-2", "above_valence_band_eV": null, "below_conduction_band_eV": null}], "formation_energy_with_fermi_level_at_valence_band_top_eV": {"+1": 2.5, "0": null, "-1": 4.61, "-2": 5.73}, "formation_energy_with_fermi_level_in_mid_gap_eV": 0.27, "growth_for_these_energies": {"favours_the_defect": "most", "chemical_potentials_from_elements_at_0_K_eV": {"Y": -8.05, "Nb": -8.31}, "in_equilibrium_with": ["O₂ gas at 1000 K and 1 bar", "solid Y₁₁Nb₃O₂₄ (structure by analogy)"]}, "opposite_growth": {"chemical_potentials_from_elements_at_0_K_eV": {"Y": -4.77, "Nb": -0.76}, "in_equilibrium_with": ["solid NbO₂ from the Materials Project"], "adds_to_formation_energy_eV": 4.27}, "unpaired_electrons": {"+1": 1, "-1": 1, "-2": 0}, "capture_of_a_carrier": {"charge_before": -1, "captures": "electron", "zero_phonon_line_eV": 4.34, "relaxation_energy_eV": 1.46, "mean_phonon_energy_meV": 56, "huang_rhys_factor": 26.0, "classical_barrier_to_nonradiative_capture_eV": 1.42, "emission_peak_if_radiative_eV": 2.88, "emission_width_at_300_K_eV": 0.76}}, "structure": {"origin_choice": 2, "cell": {"a": 5.198, "c": 10.983}, "sites": [["Y", "4a", 0, 0.25, 0.125], ["Nb", "4b", 0, 0.25, 0.625], ["O", "16f", 0.1774, 0, 0.2853]], "relaxed_in": "r²SCAN", "starting_structure": "a calculated one from the Materials Project"}, "ground_state": {"method": "r²SCAN", "program": "our DFT code", "energy_above_hull_meV_per_atom": 0, "magnetic_order": "none"}, "notes_on_the_results": {"notes": ["Aligned by the mean electrostatic potential, HSE06's valence-band top lies 0.71 eV below r²SCAN's, and its conduction-band bottom 0.44 eV above r²SCAN's, whose gap is 4.31 eV with the supercell's settings. Unless it is said below, a deep level stays put while those edges move, so its depth changes by that edge's shift.", "The formation energies and levels are from single points in our DFT code with r²SCAN, at the same k-point, on the structures that VASP relaxed: the perfect cell's and the defect's at charges of +2, +1, 0, −1 and −2. The elements' energies are our DFT code's too, as the chemical potentials are. The structures, the spins, the orbitals that decide which states count and the relaxation that follows a capture are VASP's. So are r²SCAN's own gap and band edges above, and the energy by which the perfect crystal traps a carrier, which therefore compares only roughly with the energies here.", "At a charge of −2, it has 4 O at 2.16 Å, where Nb had 4 O at 1.87 Å. At a charge of −1, with one unpaired electron and 80% of the atoms' spin on two O, it has 6 O at 2.14 to 2.61 Å, where Nb had 6 O at 1.87 to 2.76 Å. At a charge of +1, with one unpaired electron and 80% of the atoms' spin on two O, it has 6 O at 2.15 to 2.46 Å, where Nb had 4 O at 1.87 Å, and lies 0.3 Å off the site, and one O atom has moved 1.1 Å off its site.", "At a charge of −1 the defect can capture an electron from the conduction-band bottom, which frees 4.34 eV. The atoms then move, by 3.9 amu^½ Å in mass-weighted distance, and give 1.46 eV to phonons, so the emission peaks at 2.88 eV. Of that relaxation, 0.39 eV is the correction for the cell's size, mostly for the ions' polarisation beyond it. The motion and its forces are only those within the cell. By the forces that set off that motion, the phonons' mean energy is 56 meV, and so the Huang–Rhys factor is 26. That makes the band 0.67 eV wide at half its height in the cold, and 0.76 eV at 300 K. The two states' parabolas cross 1.4 eV up, which is the classical barrier to capture without light. Any error in HSE06's gap passes into these energies. Stiff modes rule the phonons' mean energy, so the Huang–Rhys factor is a lower bound. The electron is taken from its band's edge, though by this method it first traps itself in this crystal, by 0.70 eV, which would lower the zero-phonon line by as much. In our tests in GaN, this method's emission peaks were 0.15 to 0.9 eV too low.", "O₂ is taken as no richer than at 1000 K and 1 bar, and all else is at 0 K. With the Fermi level near enough to the conduction-band bottom its energy is below zero, so it would form until it had pushed the Fermi level back.", "Only the nearest neighbours are listed, so longer bonds may be left out. Where Y has a partly filled d shell, its levels are less sure, since r²SCAN misplaces such a shell. In such a compound of Nb, HSE06's gap may be too wide as well as too narrow, and the levels' depths err with it. The edges' error also passes into the formation energies of charged states, and of those with a shallow or localised carrier.", "Another form of this crystal is 3 meV per atom lower, so this one may be unstable to a distortion that this supercell can't hold.", "With two or more holes, this defect may have a lower structure than the search found, since two O atoms can then bond, and not every pair was tried. So the values that this is likeliest to change aren't given, and the others are for the structures that were found."]}, "run_times": {"this_property": ["Our DFT code, r²SCAN single point, 7 runs: from 5 s (12 atoms, 75 k-points) to 59 s (60 atoms, 1 k-point, spin-polarised, charged cell) on 4 vCPUs, summing to 3.4 min.", "Our DFT code, HSE06 single point with band energies (12 atoms, 32 k-points, bands at 3 k-points): 29 s on 16 vCPUs (AMD EPYC).", "Our DFT code, r²SCAN single point with band energies (12 atoms, 128 k-points, bands at 4 k-points): 8 s on 4 vCPUs (AMD EPYC).", "Our DFT code, r²SCAN DFPT Γ-point phonons, permittivity and Born charges with their ground state (12 atoms, 75 k-points, further k-points of its own for the field's response): 14 s on 16 vCPUs (AMD EPYC).", "pydefect, finite-size charge corrections, 16 runs: 2 to 3 s each on 4 vCPUs (AMD EPYC), summing to 40 s.", "Its runs, timed or not, include those on the perfect crystal, and any on an element, but not those behind its hull of competing phases."]}}